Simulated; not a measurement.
{"formula": "SrSbO2Br", "space_group": "Cmcm", "property": "orbital make-up of the electronic states", "method": {"name": "r²SCAN, with Löwdin's projections of the states", "program": "our DFT code", "known_error": "In our tests on 61 crystals, our DFT code and VASP agreed within 0.05 eV on a centre and 1 point on a share nine times in ten, but another choice of orbitals often changes a share by 10 to 60% of itself, and typically moves a centre by 0.1 eV, or by 0.3 for an early metal's d and 0.7 for a metal's p."}, "notes": ["Our DFT code projects the states on free atoms' orbitals, made orthogonal by Löwdin's method, and our own script averages over energy, so counts and shares are approximate.", "A shell's centre is the mean energy of the middle 80% of its filled states, over all its element's atoms, and its marks are the means around their 10% and 90% points. Its count includes its share of the bonds, so a formally empty shell has one too.", "What a shell has below the lowest energy that is counted, as in the 2s bands of N, O and F, is left out, so its count can be short.", "Energies are from the valence-band top, and states are counted down to −12 eV, or −17 for Sb 5s. A shell may have gaps between its marks, so its centre is a mean and needn't be a level. Weight in a distant band can pull a mark far out, and the centre too.", "The shares of the highest filled and the lowest empty state are means over any states that are degenerate with them. Those within 0.3 eV can differ, since a flatter band nearby can outweigh that state.", "The rest of the states lies in shells that aren't named, such as most elements' outer s, or in no orbital, as between the atoms. Most metals' empty p shells aren't projected on, so their neighbours' counts and shares take in part of that weight.", "The empty d shell of Sr is projected on for the shares, and not for the counts.", "The d shell of Sr is wide enough to take in part of the neighbours' states, so its weight in the filled states can be too high.", "These states are calculated without spin–orbit coupling, which would split Br 4p and Sb 5p.", "The remaining notes are on the crystal's structure and ground state.", "The gap in r²SCAN is typically 20 to 30% too narrow, by our tests."], "values": {"filled_shells": {"Sb 5s": {"electrons_per_atom": 1.5, "centre_eV": -6.44, "lower_mark_eV": -9.4, "upper_mark_eV": -0.5}, "Sb 5p": {"electrons_per_atom": 1.6, "centre_eV": -3.66, "lower_mark_eV": -5.4, "upper_mark_eV": -0.5}, "O 2p": {"electrons_per_atom": 5.1, "centre_eV": -3.18, "lower_mark_eV": -6.1, "upper_mark_eV": -1.5}, "Br 4p": {"electrons_per_atom": 5.7, "centre_eV": -2.39, "lower_mark_eV": -3.5, "upper_mark_eV": -1.5}}, "shares_within_0.3_eV_of_the_valence_band_top_percent": {"O 2p": 43, "Sb 5s": 21, "Sb 5p": 19, "Br 4p": 11, "Sr 4d": 2, "the rest": 3}, "shares_within_0.3_eV_of_the_conduction_band_bottom_percent": {"Sb 5p": 60, "Sr 4d": 5, "Br 4p": 4, "O 2p": 3, "Sb 5s": 1, "the rest": 28}, "shares_of_the_highest_filled_state_percent": {"O 2p": 45, "Sb 5s": 21, "Sb 5p": 17, "Br 4p": 11, "Sr 4d": 2, "the rest": 4}, "shares_of_the_lowest_empty_state_percent": {"Sb 5p": 61, "Br 4p": 3, "Sr 4d": 2, "the rest": 34}}, "structure": {"cell": {"a": 5.738, "b": 12.712, "c": 5.512}, "sites": [["Sr", "4c", 0, 0.113, 0.25], ["Sb", "4c", 0, 0.4279, 0.25], ["O", "8e", 0.2769, 0, 0], ["Br", "4c", 0, 0.7559, 0.25]], "relaxed_in": "r²SCAN", "starting_structure": "a calculated one, made by putting other elements into a structure from the Materials Project or the Crystallography Open Database and relaxing it with the learned potential PET-OMat"}, "ground_state": {"method": "r²SCAN", "program": "our DFT code", "energy_above_hull_meV_per_atom": 0, "magnetic_order": "none"}, "run_times": {"this_property": ["Our DFT code, r²SCAN single point with density of states, 2 runs (10 atoms, 5×5×5 k-mesh, 1,210-point k-mesh for the density of states): 10 to 25 s each on 16 vCPUs.", "Of these, the runs added for the analysis of the shells (methods run: r²SCAN) used 2.7 vCPU-minutes.", "Of these, the runs added for the analysis of the band edges (methods run: r²SCAN) used 6.7 vCPU-minutes.", "A calculation may also rest on runs that weren't added for it."]}}